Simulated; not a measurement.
{"formula": "Bi2Se3", "space_group": "C2/m", "property": "point defect", "of": {"defect": "interstitial H"}, "method": {"name": "r²SCAN+rVV10 supercell at one k-point, searched from several starting structures in PBEsol, corrected for its size, and set against HSE06's band edges", "program": "VASP 6.6.1, with our DFT code for the band edges and the permittivity, and pydefect 0.10.1 for the correction", "known_error": "Hydrogen's levels were 0.07 eV from measured ones on average in eight semiconductors; formation energies were 0.5 eV off for Schottky and Frenkel pairs, nearly all in halides, and a like calculation of neutral oxygen vacancies was 0.8 eV off."}, "notes": ["Charges from +1 to −1 were calculated, in a supercell of 50 atoms whose images lie 9.6 Å apart. There, at one mean-value k-point, away from Γ, VASP relaxed twelve defect structures with PBEsol, and then, with r²SCAN+rVV10, the best at each charge that the defect held. A relaxation stops, often at its first step in the second functional, once it is predicted to gain under 4 meV more in the first or 8 meV in the second, and that gain is counted. One that runs out of steps may have up to 50 meV left. The size correction (after Kumagai and Oba) uses a static permittivity of 14 to 81 by axis.", "H₂ is taken as no richer than at 1000 K and 1 bar, and all else is at 0 K.", "Only its likeliest places were calculated, so a lower one may have been missed. Only the nearest neighbours are listed, so longer bonds may be left out.", "The remaining notes are on the crystal's structure and ground state.", "The ground state's two gaps alone don't show whether spin–orbit coupling has inverted the bands.", "Without spin–orbit coupling, the gap in r²SCAN+rVV10 of a compound of Pb, Bi or Po can be far wider than the real one, as it is in PbTe and Bi₂Te₃.", "With spin–orbit coupling a gap in r²SCAN+rVV10 is usually too narrow, unless the bands are inverted, so it needn't be nearer the real one than the gap without."], "structure": {"cell": {"a": 14.923, "b": 4.044, "c": 9.557, "beta": 93.8}, "sites": [["Bi", "4i", 0.0217, 0, 0.2916], ["Bi", "4i", 0.2331, 0, 0.6989], ["Se", "4i", 0.1705, 0, 0.1391], ["Se", "4i", 0.3597, 0, 0.5049], ["Se", "4i", 0.4323, 0, 0.1439]], "relaxed_in": "r²SCAN+rVV10", "starting_structure": "a calculated one from the Materials Cloud three-dimensional crystals database, as copied in the data set Massive Atomic Diversity"}, "values": {"host_band_gap_eV": 0.84, "stable_charges": [1, 0], "transition_levels": [{"charges": "+1/0", "above_valence_band_eV": 0.84, "below_conduction_band_eV": 0.0, "kind": "shallow donor"}], "formation_energy_with_fermi_level_at_valence_band_top_eV": {"+1": 0.4, "0": 1.24, "-1": 2.42}, "formation_energy_with_fermi_level_in_mid_gap_eV": 0.82, "growth_for_these_energies": {"favours_the_defect": "most", "chemical_potentials_from_elements_at_0_K_eV": {"H": -0.71}, "in_equilibrium_with": ["H₂ gas at 1000 K and 1 bar"]}}, "ground_state": {"method": "r²SCAN+rVV10", "program": "our DFT code", "energy_above_hull_meV_per_atom": 62, "magnetic_order": "none"}, "notes_on_the_results": {"notes": ["Aligned by the mean electrostatic potential, HSE06's valence-band top lies 0.17 eV below r²SCAN+rVV10's, and its conduction-band bottom 0.09 eV above r²SCAN+rVV10's, whose gap is 0.59 eV with the supercell's settings. These values leave out spin–orbit coupling, which narrows the ground state's gap by 0.23 eV. Unless it is said below, a deep level stays put while those edges move, so its depth changes by that edge's shift.", "The level (+1/0) is shallow: no deeper state of its electron was found by a search that began in PBEsol, and a hydrogen-like model with a calculated band mass of 0.2 free-electron masses binds it by under 0.01 eV. No negative state was found to be stable in the gap (though the crossing (+1/−1) lies only 0.17 eV inside the conduction band).", "At a charge of +1, it has 1 Se at 1.51 Å.", "At a charge of −1 it or the atoms near it can rearrange, but the best such structure that was found misses being stable by 0.33 eV where it comes nearest: it has 1 Bi at 1.81 Å, and one Bi atom has moved 0.9 Å towards it.", "The remaining notes are on the crystal's structure and ground state.", "The crystal lies 62 meV per atom above another structure of this formula, a measured one (COD 9011965) in space group R-3m."]}, "run_times": {"this_property": ["Our DFT code, r²SCAN single point, 2 runs (10 atoms): 9 s (40 k-points) and 14 s (144 k-points) on 4 vCPUs (AMD EPYC).", "Our DFT code, r²SCAN single point with band energies (10 atoms, 96 k-points, bands at 140 k-points): 14 s on 16 vCPUs (AMD EPYC).", "Our DFT code, r²SCAN single point with band energies, 5 runs (10 atoms): from 15 s (81 k-points, bands at 4 k-points) to 21 s (96 k-points, bands at 39 k-points) on 4 vCPUs (AMD EPYC), summing to 87 s.", "Our DFT code, HSE06 single point with band energies (10 atoms, 60 k-points, bands at 6 k-points): 3.0 min on 16 vCPUs (AMD EPYC).", "Our DFT code, r²SCAN DFPT Γ-point phonons, permittivity and Born charges with their ground state (10 atoms, 144 k-points, further k-points of its own for the field's response): 2.1 min on 16 vCPUs (AMD EPYC).", "pydefect, finite-size charge corrections, 12 runs: 2 to 4 s each on 4 vCPUs (Intel Xeon), summing to 32 s.", "Its runs, timed or not, include those on the perfect crystal, and any on an element, but not those behind its hull of competing phases."]}}